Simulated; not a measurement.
{"formula": "C14H18F6N2O2", "space_group": "P-1", "property": "electric field gradients and quadrupole couplings", "method": {"name": "r²SCAN+rVV10", "program": "dft", "known_error": "In our tests on 74 crystals, 83 quadrupole couplings of various elements lay typically 10% from the measured ones, and within 25% four times in five, though small ones can be far off."}, "notes": ["The gradients are for atoms at rest. Vzz is the tensor's principal value of largest size. A coupling is the size of eQVzz/h, for the isotope's tabulated quadrupole moment Q (Stone, IAEA, INDC(NDS)-0833, 2021). A site's number counts its element's sites in the structure's order.", "Our tests had no ²H, and no ¹⁴N in a molecule. Where water or a CH₃, NH₃ or NH₄ group turns, a measured coupling is an average, and can be far smaller.", "The remaining notes are on the crystal's structure and ground state.", "In a crystal of molecules, the gap in r²SCAN+rVV10 was typically 35 to 45% narrower than by G₀W₀ in our tests."], "caution": "Some of these results are doubtful; see the notes after them.", "structure": {"cell": {"a": 6.483, "b": 6.689, "c": 9.236, "alpha": 100.49, "beta": 108.74, "gamma": 102.16}, "sites": [["C", "2i", 0.025, 0.5002, 0.0872], ["C", "2i", 0.1012, 0.9277, 0.6768], ["C", "2i", 0.1492, 0.5737, 0.7112], ["C", "2i", 0.1644, 0.3478, 0.1355], ["C", "2i", 0.199, 0.334, 0.3041], ["C", "2i", 0.1945, 0.5543, 0.8797], ["C", "2i", 0.3434, 0.9914, 0.6737], ["H", "2i", 0.0455, 0.4205, 0.6268], ["H", "2i", 0.0781, 0.1886, 0.0531], ["H", "2i", 0.1255, 0.6614, 0.162], ["H", "2i", 0.287, 0.2178, 0.3356], ["H", "2i", 0.2786, 0.4299, 0.894], ["H", "2i", 0.2953, 0.4894, 0.3888], ["H", "2i", 0.3117, 0.7036, 0.9643], ["H", "2i", 0.3067, 0.618, 0.691], ["H", "2i", 0.3315, 0.3993, 0.1284], ["O", "2i", -0.0008, 0.0624, 0.6755], ["N", "2i", 0.0212, 0.7276, 0.6804], ["F", "2i", 0.3675, 0.8628, 0.5546], ["F", "2i", 0.3951, 0.1887, 0.6595], ["F", "2i", 0.5013, 0.9882, 0.8109]], "relaxed_in": "r²SCAN+rVV10", "starting_structure": "a measured one from the Crystallography Open Database"}, "values": {"sites": {"C1": {"Vzz_1e21_V_per_m2": -0.54, "asymmetry": 0.3}, "C2": {"Vzz_1e21_V_per_m2": 2.4, "asymmetry": 0.43}, "C3": {"Vzz_1e21_V_per_m2": 3.46, "asymmetry": 0.24}, "C4": {"Vzz_1e21_V_per_m2": 0.51, "asymmetry": 0.74}, "C5": {"Vzz_1e21_V_per_m2": 3.29, "asymmetry": 0.39}, "C6": {"Vzz_1e21_V_per_m2": 0.61, "asymmetry": 0.98}, "C7": {"Vzz_1e21_V_per_m2": -4.15, "asymmetry": 0.05}, "H1": {"Vzz_1e21_V_per_m2": 2.65, "asymmetry": 0.06, "isotope": "2H", "quadrupole_coupling_size_MHz": 0.183, "highest_NQR_line_MHz": 0.14}, "H2": {"Vzz_1e21_V_per_m2": 2.7, "asymmetry": 0.02, "isotope": "2H", "quadrupole_coupling_size_MHz": 0.187, "highest_NQR_line_MHz": 0.141}, "H3": {"Vzz_1e21_V_per_m2": 2.6, "asymmetry": 0.02, "isotope": "2H", "quadrupole_coupling_size_MHz": 0.179, "highest_NQR_line_MHz": 0.135}, "H4": {"Vzz_1e21_V_per_m2": 2.75, "asymmetry": 0.06, "isotope": "2H", "quadrupole_coupling_size_MHz": 0.19, "highest_NQR_line_MHz": 0.145}, "H5": {"Vzz_1e21_V_per_m2": 2.78, "asymmetry": 0.03, "isotope": "2H", "quadrupole_coupling_size_MHz": 0.192, "highest_NQR_line_MHz": 0.146}, "H6": {"Vzz_1e21_V_per_m2": 2.67, "asymmetry": 0.06, "isotope": "2H", "quadrupole_coupling_size_MHz": 0.185, "highest_NQR_line_MHz": 0.142}, "H7": {"Vzz_1e21_V_per_m2": 2.7, "asymmetry": 0.02, "isotope": "2H", "quadrupole_coupling_size_MHz": 0.187, "highest_NQR_line_MHz": 0.141}, "H8": {"Vzz_1e21_V_per_m2": 2.79, "asymmetry": 0.09, "isotope": "2H", "quadrupole_coupling_size_MHz": 0.193, "highest_NQR_line_MHz": 0.149}, "H9": {"Vzz_1e21_V_per_m2": 2.77, "asymmetry": 0.03, "isotope": "2H", "quadrupole_coupling_size_MHz": 0.192, "highest_NQR_line_MHz": 0.145}, "O": {"Vzz_1e21_V_per_m2": -14.8, "asymmetry": 0.24, "isotope": "17O", "quadrupole_coupling_size_MHz": 9.16, "highest_NQR_line_MHz": 2.72}, "N": {"Vzz_1e21_V_per_m2": -7.75, "asymmetry": 0.1, "Vzz_axis": "at 85° to its shortest bond (to C)", "isotope": "14N", "quadrupole_coupling_size_MHz": 3.83, "highest_NQR_line_MHz": 2.97}, "F1": {"Vzz_1e21_V_per_m2": 27.5, "asymmetry": 0.03}, "F2": {"Vzz_1e21_V_per_m2": 27.6, "asymmetry": 0.06}, "F3": {"Vzz_1e21_V_per_m2": 27.1, "asymmetry": 0.04}}}, "ground_state": {"method": "r²SCAN+rVV10", "program": "dft", "energy_above_hull_meV_per_atom": 253, "magnetic_order": "none"}, "notes_on_the_results": {"notes": ["By Löwdin's projections, N's p orbital along the axis of Vzz holds 1.55 electrons, and the two across it 1.19 each on average. These counts move charge from anions to cations, so they compare only between sites with like neighbours, and to about 0.03 electron. In our tests such counts followed large changes of a gradient, but not always those of about 10%.", "Where the asymmetry is near 1, Vzz's sign and axis say little.", "The remaining notes are on the crystal's structure and ground state.", "Its volume ends 5% smaller than in the measured structure from which it began. The calculation leaves out thermal and zero-point expansion."]}, "run_times": {"this_property": ["r²SCAN+rVV10 single point with electric field gradients (42 atoms, 120 k-points): 15 s on 16 vCPUs (AMD EPYC).", "r²SCAN+rVV10 single point (42 atoms, 120 k-points): 28 s on 16 vCPUs (AMD EPYC).", "Together these used 11 vCPU-minutes."]}}